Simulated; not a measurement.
{"formula": "Pt3Ga", "space_group": "I4/mcm", "property": "phonon spectrum", "method": {"name": "harmonic phonons by finite displacements in r²SCAN", "program": "Our DFT code for the forces and phonopy 4.13 for the interpolation, with our own scripts for the force constants and sums", "known_error": "In our tests of r²SCAN, 11 of 136 crystals with a measured structure had an imaginary mode, and in 7 crystals whose lowest mode was at 20i to 73i cm⁻¹, VASP's lay within 9 cm⁻¹ of it."}, "notes": ["The force constants are from frozen waves at 4 distinct wavevectors, on a superlattice that is at least 10 Å across.", "The electrons are smeared by 0.15 eV, which weakens any anomaly that comes from the Fermi surface.", "The zone's boundary is listed only where a wave doubles the cell.", "In a metal an imaginary mode can depend on the functional: in our test on a compound without moments, one of about 70i cm⁻¹ in r²SCAN was a real 75 in PBEsol.", "The k-points can move a metal's low modes far: in our tests a denser mesh raised one by half in one metal, and made a large imaginary one real in another.", "The dispersion's lines are in the reciprocal axes of the conventional cell, and run from Γ up to the wave that doubles the primitive cell. A point with * is interpolated, which is least sure for the lowest branches, and can make a real mode imaginary.", "A negative frequency is an imaginary one.", "Wavevectors q are in the reciprocal axes of the conventional cell.", "The values leave out spin–orbit coupling.", "The remaining notes are on the crystal's structure and ground state.", "A measured crystal that otherwise matches it is reported with a distortion to a lower symmetry, which the calculated one lacks."], "caution": "Some of these results are doubtful; see the notes after them.", "structure": {"cell": {"a": 5.495, "c": 7.935}, "sites": [["Pt", "4a", 0, 0, 0.25], ["Pt", "8h", 0.2063, 0.7063, 0], ["Ga", "4b", 0, 0.5, 0.25]], "relaxed_in": "r²SCAN", "starting_structure": "a calculated one from the Materials Project"}, "values": {"has_imaginary_modes": true, "most_imaginary_frequency_cm-1": -30, "most_imaginary_at": "q = (0, 0, 1)", "highest_frequency_cm-1": 226, "optical_frequencies_at_gamma_cm-1": [51, 51, 62, 93, 93, 99, 102, 107, 107, 119, 125, 125, 125, 148, 185, 185, 187, 187, 200, 218, 226], "frequencies_at_zone_boundary_cm-1": {"q = (0, 0, 1)": [-30, 61, 61, 68, 68, 74, 90, 90, 93, 93, 102, 127, 132, 143, 158, 158, 159, 159, 167, 167, 167, 170, 207, 224], "q = (1/2, 0, 1/2)": [44, 44, 52, 52, 82, 82, 95, 95, 106, 106, 120, 120, 130, 130, 133, 133, 164, 164, 177, 177, 181, 181, 216, 216], "q = (1/2, 1/2, 0)": [50, 60, 65, 80, 90, 91, 91, 93, 97, 98, 107, 127, 132, 138, 142, 152, 154, 163, 174, 175, 178, 180, 209, 221]}, "dispersion_cm-1": {"(ζ, 0, 0)": {"ζ = 0": [0, 0, 0, 51, 51, 62, 93, 93, 99, 102, 107, 107, 119, 125, 125, 125, 148, 185, 185, 187, 187, 200, 218, 226], "ζ = 1/4*": [18, 25, 56, 58, 59, 67, 94, 98, 100, 102, 107, 113, 114, 127, 130, 137, 148, 180, 184, 184, 184, 195, 215, 225], "ζ = 1/2*": [34, 45, 65, 68, 71, 89, 90, 95, 95, 96, 115, 122, 133, 134, 136, 143, 156, 170, 175, 176, 180, 183, 210, 223], "ζ = 3/4*": [24, 60, 65, 72, 74, 77, 82, 86, 93, 94, 114, 133, 134, 136, 149, 158, 163, 165, 166, 167, 169, 173, 208, 223], "ζ = 1": [-30, 61, 61, 68, 68, 74, 90, 90, 93, 93, 102, 127, 132, 143, 158, 158, 159, 159, 167, 167, 167, 170, 207, 224]}, "(ζ, ζ, 0)": {"ζ = 0": [0, 0, 0, 51, 51, 62, 93, 93, 99, 102, 107, 107, 119, 125, 125, 125, 148, 185, 185, 187, 187, 200, 218, 226], "ζ = 1/8*": [18, 21, 40, 52, 56, 66, 95, 95, 99, 102, 108, 109, 116, 125, 129, 131, 148, 183, 184, 185, 186, 197, 216, 225], "ζ = 1/4*": [36, 41, 52, 67, 72, 76, 97, 98, 98, 100, 109, 114, 117, 128, 138, 140, 149, 177, 181, 181, 183, 191, 213, 223], "ζ = 3/8*": [49, 54, 58, 76, 84, 94, 94, 95, 96, 98, 106, 122, 125, 134, 144, 148, 151, 168, 177, 178, 180, 181, 210, 222], "ζ = 1/2": [50, 60, 65, 80, 90, 91, 91, 93, 97, 98, 107, 127, 132, 138, 142, 152, 154, 163, 174, 175, 178, 180, 209, 221]}, "(0, 0, ζ)": {"ζ = 0": [0, 0, 0, 51, 51, 62, 93, 93, 99, 102, 107, 107, 119, 125, 125, 125, 148, 185, 185, 187, 187, 200, 218, 226], "ζ = 1/4*": [19, 19, 38, 53, 53, 57, 92, 92, 99, 105, 108, 108, 110, 127, 127, 133, 151, 181, 181, 186, 186, 196, 218, 225], "ζ = 1/2*": [29, 37, 37, 58, 58, 81, 90, 90, 95, 101, 109, 109, 114, 134, 134, 146, 154, 174, 174, 181, 181, 188, 219, 220], "ζ = 3/4*": [-20, 53, 53, 65, 65, 81, 87, 87, 102, 102, 102, 110, 126, 146, 146, 151, 160, 167, 167, 172, 172, 177, 212, 223], "ζ = 1": [-30, 61, 61, 68, 68, 74, 90, 90, 93, 93, 102, 127, 132, 143, 158, 158, 159, 159, 167, 167, 167, 170, 207, 224]}}, "density_of_states": {"bin_width_cm-1": 20, "percent_of_modes": [0, 2, 9, 10, 15, 12, 12, 9, 17, 5, 6, 3], "percent_imaginary": 0.1}, "mean_frequency_cm-1": null, "zero_point_energy_meV_per_atom": null, "vibrational_entropy_J_per_K_mol_atoms": null, "isochoric_heat_capacity_J_per_K_mol_atoms": null}, "ground_state": {"method": "r²SCAN", "program": "our DFT code", "energy_above_hull_meV_per_atom": 0, "magnetic_order": "none"}, "notes_on_the_results": {"notes": ["The imaginary modes weren't calculated again with more k-points, although too few can make one where the bands are steep.", "There are imaginary modes at 1 of the 4 wavevectors that were calculated. The lowest calculated mode is 30i cm⁻¹ at the zone-boundary point q = (0, 0, 1). It has 92% of its kinetic energy on Pt, and moves the atoms mostly perpendicular to c. Pt moves furthest. So the crystal, as calculated, would distort at 0 K, unless zero-point motion prevents it. Heat can make such a structure stable, which harmonic phonons can't show.", "The sums over the modes don't count as values, since they need every mode to be real. With every imaginary mode taken as a real one of the same size, the sums over the zone give a mean frequency of 125 cm⁻¹, a zero-point energy of 23.2 meV per atom, and at 298 K an entropy of 40.5 and a heat capacity of 24.1 J/(K·mol of atoms). The lowest gap in the spectrum runs from 200 to 207 cm⁻¹."]}, "run_times": {"this_property": ["Our DFT code, r²SCAN single point (8 atoms, 10×10×10 k-mesh): 19 s on 4 vCPUs (AMD EPYC).", "Our DFT code, r²SCAN single point, 19 runs: from 27 s (8 atoms, 10×10×10 k-mesh) to 98 s (16 atoms, 500 k-points) on 16 vCPUs (AMD EPYC), summing to 19 min.", "phonopy, phonon spectrum and thermal properties from given force constants (8 atoms): 1 s on 4 vCPUs (AMD EPYC).", "phonopy, phonon density of states from given force constants (8 atoms): 1 s on 4 vCPUs (AMD EPYC).", "phonopy, phonon dispersion from given force constants (8 atoms): 2 s on 4 vCPUs (AMD EPYC).", "Together these used 5.2 vCPU-hours."]}}